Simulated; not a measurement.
{"formula": "C18H16BrNO2", "space_group": "P-1", "property": "Bader charges", "method": {"name": "r²SCAN+rVV10, with Bader's analysis of the density", "program": "our DFT code", "known_error": "In our tests on over 100 crystals, our DFT code's and VASP's mean charges of an element differed by 0.01 e in the median, and by about 0.3 e at most, in perchlorates, where our DFT code's match a calculation with all the electrons."}, "notes": ["Sites are numbered by element in the order of the structure's list, and are given only where an element's atoms differ by 0.05 e or more.", "A Bader charge is not an oxidation state: in a salt it's usually smaller, and in an alloy it also counts how the atoms share the space.", "Our own script averages the atoms' charges, and gives any maximum of the density on a bond between two like atoms of a non-metal or metalloid to those atoms.", "The remaining notes are on the crystal's structure and ground state.", "In a crystal of molecules, the gap in r²SCAN+rVV10 was typically 35 to 45% narrower than by G₀W₀ in our tests."], "structure": {"cell": {"a": 4.597, "b": 11.519, "c": 15.169, "alpha": 67.42, "beta": 83.16, "gamma": 85.88}, "sites": [["C", "2i", 0.0174, 0.4146, 0.2291], ["C", "2i", 0.0191, 0.0339, 0.3434], ["C", "2i", 0.0494, 0.9824, 0.2002], ["C", "2i", 0.1572, 0.1117, 0.7507], ["C", "2i", 0.1386, 0.0573, 0.248], ["C", "2i", 0.1676, 0.0057, 0.1049], ["C", "2i", 0.1842, 0.0575, 0.6111], ["C", "2i", 0.2342, 0.5143, 0.7403], ["C", "2i", 0.2725, 0.1311, 0.6587], ["C", "2i", 0.2956, 0.6133, 0.324], ["C", "2i", 0.3385, 0.1537, 0.1976], ["C", "2i", 0.363, 0.4055, 0.8037], ["C", "2i", 0.3504, 0.5571, 0.6443], ["C", "2i", 0.3549, 0.7162, 0.9506], ["C", "2i", 0.3592, 0.1008, 0.0576], ["C", "2i", 0.4046, 0.6576, 0.228], ["C", "2i", 0.4176, 0.5044, 0.3886], ["C", "2i", 0.444, 0.1772, 0.1036], ["H", "2i", 0.0522, 0.5601, 0.9082], ["H", "2i", 0.0417, 0.6831, 0.7506], ["H", "2i", 0.0881, 0.0908, 0.3796], ["H", "2i", 0.1001, 0.9475, 0.0695], ["H", "2i", 0.1326, 0.5631, 0.0935], ["H", "2i", 0.1142, 0.6621, 0.3488], ["H", "2i", 0.207, 0.4136, 0.2665], ["H", "2i", 0.2262, 0.1677, 0.7876], ["H", "2i", 0.2804, 0.0731, 0.5387], ["H", "2i", 0.2812, 0.3681, 0.8791], ["H", "2i", 0.308, 0.4241, 0.1107], ["H", "2i", 0.3073, 0.7405, 0.1765], ["H", "2i", 0.3315, 0.4667, 0.4634], ["H", "2i", 0.4345, 0.2024, 0.6225], ["H", "2i", 0.413, 0.2094, 0.2338], ["H", "2i", 0.4454, 0.1205, 0.9839], ["O", "2i", 0.2078, 0.7152, 0.0259], ["O", "2i", 0.3521, 0.6295, 0.9177], ["N", "2i", 0.1059, 0.465, 0.1249], ["Br", "2i", 0.1877, 0.7054, 0.553]], "relaxed_in": "r²SCAN+rVV10", "starting_structure": "a measured one from the Crystallography Open Database"}, "values": {"mean_charges_e": {"C": 0.08, "H": 0.15, "O": -1.28, "N": -1.21, "Br": -0.1}, "charges_of_unlike_sites_e": {"C1": 0.33, "C2": -0.05, "C3": -0.01, "C4": -0.04, "C5": -0.01, "C6": -0.04, "C7": -0.05, "C8": 0.0, "C9": -0.04, "C10": -0.03, "C11": -0.04, "C12": -0.04, "C13": -0.13, "C14": 1.71, "C15": -0.02, "C16": -0.03, "C17": 0.0, "C18": -0.02, "H1": 0.52, "H2": 0.07, "H3": 0.04, "H4": 0.06, "H5": 0.52, "H6": 0.07, "H7": 0.07, "H8": 0.05, "H9": 0.04, "H10": 0.08, "H11": 0.52, "H12": 0.09, "H13": 0.07, "H14": 0.06, "H15": 0.05, "H16": 0.07}, "mean_basin_volumes_Å3": {"C": 10.4, "H": 5.8, "O": 16.9, "N": 12.8, "Br": 36.3}}, "ground_state": {"method": "r²SCAN+rVV10", "program": "our DFT code", "energy_above_hull_meV_per_atom": 184, "magnetic_order": "none"}, "run_times": {"this_property": ["Our DFT code, r²SCAN+rVV10 single point with Bader charges (76 atoms, 60 k-points): 70 s on 16 vCPUs (Intel Xeon)."]}}